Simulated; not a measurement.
{"formula": "Tl3BO3", "space_group": "P6_3/m", "property": "electric field gradients and quadrupole couplings", "method": {"name": "r²SCAN", "program": "dft", "known_error": "In our tests on 74 crystals, 83 quadrupole couplings of various elements lay typically 10% from the measured ones, and within 25% four times in five, though small ones can be far off."}, "notes": ["The gradients are for atoms at rest. Vzz is the tensor's principal value of largest size. A coupling is the size of eQVzz/h, for the isotope's tabulated quadrupole moment Q (Stone, IAEA, INDC(NDS)-0833, 2021).", "Spin–orbit coupling is left out, which can move the gradients at and beside Tl. In our tests it moved some heavy elements' by next to nothing, and Bi's in Bi₂Se₃ by over half.", "We haven't compared a gradient at Tl with measurement, so the known error doesn't cover it.", "The remaining notes are on the crystal's structure and ground state.", "The gap in r²SCAN is typically 20 to 30% too narrow, by our tests."], "structure": {"cell": {"a": 9.317, "c": 3.737}, "sites": [["Tl", "6h", 0.3567, 0.0588, 0.25], ["B", "2c", "1/3", "2/3", 0.25], ["O", "6h", 0.1621, 0.5906, 0.25]], "relaxed_in": "r²SCAN", "starting_structure": "a measured one from the Crystallography Open Database"}, "values": {"sites": {"Tl": {"Vzz_1e21_V_per_m2": -16.8, "asymmetry": 0.29}, "B": {"Vzz_1e21_V_per_m2": 2.64, "asymmetry": 0.0, "Vzz_axis": "along c", "isotope": "11B", "quadrupole_coupling_size_MHz": 2.6, "highest_NQR_line_MHz": 1.3}, "O": {"Vzz_1e21_V_per_m2": -5.04, "asymmetry": 0.67, "isotope": "17O", "quadrupole_coupling_size_MHz": 3.12, "highest_NQR_line_MHz": 0.872}}}, "ground_state": {"method": "r²SCAN", "program": "dft", "energy_above_hull_meV_per_atom": 0, "magnetic_order": "none"}, "notes_on_the_results": {"notes": ["By Löwdin's projections, B's p orbital along the axis of Vzz holds 0.54 electrons, and the two across it 0.64 each on average. These counts move charge from anions to cations, so they compare only between sites with like neighbours, and to about 0.03 electron. In our tests an imbalance of under 0.2 electron followed the gradient poorly."]}, "run_times": {"this_property": ["r²SCAN single point with electric field gradients (14 atoms, 160 k-points): 15 s on 4 vCPUs (AMD EPYC).", "r²SCAN single point (14 atoms, 160 k-points): 12 s on 4 vCPUs (AMD EPYC).", "Together these used 1.8 vCPU-minutes."]}}